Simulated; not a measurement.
{"formula": "Cu2FeO4", "space_group": "I4_1/amd", "property": "relaxed structure and formation energy", "method": {"name": "r²SCAN+U (U = 3 eV on Cu and 2.5 eV on Fe)", "program": "dft", "known_error": "On oxides, oxysalts and halides of mono- and divalent Cu in our tests, each left out of the fit of its elements' energies, it missed measured formation enthalpies by 0.02 eV per atom on average. Its competing phases and elements may have used any of our builds. Put on one zero, their energies agreed within 0.13 meV per atom in nine of ten, but about one magnetic run in fifty ended in another state."}, "notes": ["A learned potential took the relaxation's first steps, and DFT finished it. No distortion of lower symmetry was looked for, except any that an order of spins or orbitals brings, so the crystal may be unstable against one.", "The hull is built from a list of measured and predicted phases of these elements, in the same method. Most of those were relaxed by a learned potential and then loosely by DFT, which in a few left the potential's cell as it was.", "The energies of the metals with a U, and of O₂, F₂ and Cl₂, each have a shift that is fitted to measured formation enthalpies.", "The states at the Fermi level are averaged over about 0.1 eV.", "The formation energy is relative to Cu's fitted energy, Fe's fitted energy and O₂'s fitted energy.", "Our list of phases has no other structure of this formula, so none was compared.", "r²SCAN+U can choose the wrong magnetic order, or give one to a crystal that really has none."], "caution": "Some of these results are doubtful; see the notes after them.", "structure": {"origin_choice": 2, "cell": {"a": 5.53, "c": 10.047}, "sites": [["Cu", "8c", 0, 0, 0], ["Fe", "4b", 0, 0.25, 0.375], ["O", "16h", 0, 0.0185, 0.742]], "relaxed_in": "r²SCAN+U (U = 3 eV on Cu and 2.5 eV on Fe)", "before_relaxation": {"source": "a calculated one from the Alexandria database", "space_group": "I4_1/amd", "origin_choice": 2, "cell": {"a": 5.559, "c": 10.615}, "sites": [["Cu", "8c", 0, 0, 0], ["Fe", "4b", 0, 0.25, 0.375], ["O", "16h", 0, 0.0207, 0.736]]}}, "values": {"formation_energy_eV_per_atom": -0.973, "energy_above_hull_meV_per_atom": 100, "band_gap_eV": 0.0, "states_at_fermi_level_per_eV_per_atom": 0.36, "unenhanced_sommerfeld_coefficient_mJ_per_K2_per_mol_of_atoms": 0.85, "density_g_per_cm3": 5.34, "volume_Å3_per_atom": 10.97, "magnetic_order": "ferrimagnetic", "kind_of_order_is_decided_in_this_method": true, "net_moment_μB_per_formula_unit": 4.0, "dimensions_of_bonding": 3, "is_polar": false, "nearest_neighbours_Å": {"Cu–O": 1.89, "Fe–O": 1.89}, "neighbours": {"Cu": "6 O (4 at 1.89 and 2 at 2.59 Å) [CuO₄ square, angles 86 to 94°]", "Fe": "4 O at 1.89 Å [FeO₄ tetrahedron, angles 103 to 113°]", "O": "3 Cu (2 at 1.89 and 1 at 2.59 Å) and 1 Fe at 1.89 Å"}, "shortest_distances_of_other_pairs_Å": {"Cu–Cu": 2.77, "Cu–Fe": 3.34, "Fe–Fe": 3.74}, "lowest_mixture_of_other_formulas": [{"formula": "CuO", "space_group": "C2/c", "share_of_atoms": 0.571, "formation_energy_eV_per_atom": -0.813, "structure_is_from": "the Materials Project"}, {"formula": "Fe2O3", "space_group": "R-3c", "share_of_atoms": 0.357, "formation_energy_eV_per_atom": -1.703, "structure_is_from": "the Materials Project"}, {"formula": "O2", "share_of_atoms": 0.071}], "energy_above_that_mixture_meV_per_atom": 100}, "notes_on_the_results": {"notes": ["Through its 6 O, Cu shares edges with 6 Cu, and corners with 6 Fe. Through its 4 O, Fe shares corners with 12 Cu.", "The relaxed crystal is itself among the listed phases, one from Alexandria.", "Occupations of the d shells' natural orbitals, out of 1 for each spin, with U = 3 eV on Cu and 2.5 eV on Fe: Cu, majority 0.99 × 3, 0.98, 0.85 and minority 1.00 × 3, 0.98, 0.45; Fe, majority 0.99 × 5 and minority 0.22, 0.21 × 2, 0.16, 0.09.", "The electrons with a U may settle in several states, and this is the lowest that a search found in this cell.", "The crystal comes out as a metal with its U, which suits insulators: a U favours moments, and an order of charges or orbitals that would open a gap can be missed."]}, "run_times": {"relaxation_and_ground_state": ["The learned potential PET-OMat, first guess at the structure, which DFT may not use (14 atoms): 14 s on 4 vCPUs (Intel Xeon).", "r²SCAN+U single point, 18 runs (14 atoms): from 6 s (147 k-points, light settings) to 23 s (147 k-points, spin-polarised, light settings) on 4 vCPUs (AMD EPYC), summing to 3.9 min.", "r²SCAN+U single point, 13 runs (spin-polarised): from 10 s (14 atoms, 147 k-points, light settings) to 32 s (28 atoms, 64 k-points, light settings) on 16 vCPUs (AMD EPYC), summing to 4.2 min.", "r²SCAN+U search for the lowest filling of the orbitals, 2 runs (14 atoms, 16 k-points, spin-polarised, light settings): 10 to 85 s each on 4 vCPUs (AMD EPYC).", "r²SCAN+U relaxation, 5 runs (14 atoms, 245 k-points, spin-polarised): from 14 s (6 steps) to 40 s (11 steps) on 16 vCPUs (AMD EPYC), summing to 2.2 min.", "r²SCAN+U single point (14 atoms, 75 k-points, spin-polarised): 23 s on 4 vCPUs (AMD EPYC).", "r²SCAN+U single point with band energies, 2 runs (14 atoms, 600 k-points, spin-polarised): 16 s (bands at 23 k-points) and 19 s (bands at 153 k-points) on 16 vCPUs (AMD EPYC).", "Together these used 2.3 vCPU-hours."]}}